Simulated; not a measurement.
{"formula": "Ba7SrPt3", "space_group": "Cm", "property": "electric field gradients and quadrupole couplings", "method": {"name": "r²SCAN+rVV10", "program": "dft", "known_error": "These runs use's own PAW data, which differ from the ground state's."}, "notes": ["The gradients are for atoms at rest. Vzz is the tensor's principal value of largest size. A coupling is the size of eQVzz/h, for the isotope's tabulated quadrupole moment Q (Stone, IAEA, INDC(NDS)-0833, 2021). A site's number counts its element's sites in the structure's order.", "Spin–orbit coupling is left out, which can move the gradients at and beside Pt. In our tests it moved some heavy elements' by next to nothing, and Bi's in Bi₂Se₃ by over half."], "caution": "Some of these results are doubtful; see the notes after them.", "structure": {"cell": {"a": 14.873, "b": 9.038, "c": 10.727, "beta": 133.48}, "sites": [["Ba", "2a", 0, 0, 0], ["Ba", "2a", 0.0675, 0, 0.673], ["Ba", "2a", 0.4992, 0, 0.9914], ["Ba", "4b", 0.2526, 0.2419, 0.507], ["Ba", "4b", 0.3122, 0.2404, 0.1603], ["Sr", "2a", 0.5564, 0, 0.6633], ["Pt", "2a", 0.2824, 0, 0.3343], ["Pt", "4b", 0.0325, 0.2507, 0.8316]], "relaxed_in": "r²SCAN+rVV10", "starting_structure": "a calculated one from the Alexandria database"}, "values": {"sites": {"Ba1": {"Vzz_1e21_V_per_m2": 0.51, "asymmetry": 0.26, "isotope": "137Ba", "quadrupole_coupling_size_MHz": 2.9, "highest_NQR_line_MHz": 1.47}, "Ba2": {"Vzz_1e21_V_per_m2": 3.7, "asymmetry": 0.22, "isotope": "137Ba", "quadrupole_coupling_size_MHz": 21.1, "highest_NQR_line_MHz": 10.6}, "Ba3": {"Vzz_1e21_V_per_m2": 3.35, "asymmetry": 0.14, "isotope": "137Ba", "quadrupole_coupling_size_MHz": 19.1, "highest_NQR_line_MHz": 9.59}, "Ba4": {"Vzz_1e21_V_per_m2": 3.57, "asymmetry": 0.1, "isotope": "137Ba", "quadrupole_coupling_size_MHz": 20.4, "highest_NQR_line_MHz": 10.2}, "Ba5": {"Vzz_1e21_V_per_m2": 3.55, "asymmetry": 0.55, "isotope": "137Ba", "quadrupole_coupling_size_MHz": 20.3, "highest_NQR_line_MHz": 10.6}, "Sr": {"Vzz_1e21_V_per_m2": 1.23, "asymmetry": 0.29, "isotope": "87Sr", "quadrupole_coupling_size_MHz": 9.07, "highest_NQR_line_MHz": 1.5}, "Pt1": {"Vzz_1e21_V_per_m2": -6.59, "asymmetry": 0.29, "Vzz_axis": "at 14° to its shortest bond (to Sr)"}, "Pt2": {"Vzz_1e21_V_per_m2": -7.95, "asymmetry": 0.38, "Vzz_axis": "along its bonds to Ba and Sr"}}}, "ground_state": {"method": "r²SCAN+rVV10", "program": "dft", "energy_above_hull_meV_per_atom": 11, "magnetic_order": "none", "kind_of_order_is_decided_in_this_method": false}, "notes_on_the_results": {"notes": ["By Löwdin's projections in the DFT code, Pt1's d orbitals hold 9.18 electrons, and dxy + dx²−y² − (dxz + dyz)/2 − dz² is −0.04, with z along the axis of Vzz; Pt2's d orbitals hold 9.18 electrons, and dxy + dx²−y² − (dxz + dyz)/2 − dz² is −0.04, with z along the axis of Vzz. These counts move charge from anions to cations, so they compare only between sites with like neighbours, and to about 0.03 electron. A positive imbalance makes Vzz more positive, but uneven p orbitals, which aren't counted, often outweigh it.", "The gradient at Pt1 and Pt2 is what is left of large parts that cancel.", "At Ba1, Ba2, Ba3, Ba4, Ba5 and Sr, a coarser mesh of k-points may change the gradient by up to a quarter, or by 0.04 × 10²¹ V/m² where it is small.", "We haven't compared a gradient at Pt1 and Pt2 with measurement, so the known error doesn't cover it."]}, "run_times": {"this_property": ["r²SCAN+rVV10 single point with electric field gradients (11 atoms, 360 k-points): 4.5 min on 4 vCPUs (Intel Xeon).", "r²SCAN+rVV10 single point with electric field gradients on a coarser k-mesh as a check (11 atoms, 180 k-points): 2.1 min on 4 vCPUs (Intel Xeon).", "r²SCAN+rVV10 single point (11 atoms, 180 k-points): 42 s on 16 vCPUs (AMD EPYC).", "Together these used 38 vCPU-minutes."]}}